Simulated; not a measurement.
{"formula": "MgB2O4", "space_group": "C2/c", "property": "phonon spectrum", "method": {"name": "harmonic phonons by finite displacements in r²SCAN", "program": "The DFT code for the forces and phonopy 4.13 for the interpolation, with our own scripts for the force constants and sums", "known_error": "In our tests of r²SCAN on insulators without moments, the highest optical frequency at Γ, without any longitudinal shift, was typically 1.3% from the measured one (91 crystals) and the entropy at 298 K 1.2% (62), with nine in ten within about 6 and 4%, but one soft polar mode was 30% too low."}, "notes": ["The force constants are from frozen waves at 9 distinct wavevectors, on a superlattice that is at least 10 Å across.", "The LO–TO splitting is from Born charges and ε∞ found by perturbation theory with r²SCAN.", "The optical frequencies at Γ are without the shift of the longitudinal modes.", "The sums over the modes are given whether or not the crystal survives to each temperature, and leave out anharmonicity and thermal expansion.", "An instability between the calculated wavevectors could be missed, as could a weak one to a uniform strain.", "The Debye temperature is that of a Debye spectrum with the same mean frequency, and can lie far from the usual one, which rests on the sound waves.", "The dispersion's lines are in the reciprocal axes of the conventional cell, and run from Γ up to the wave that doubles the primitive cell. A point with * is interpolated, which is least sure for the lowest branches, and can make a real mode imaginary. At ζ = 0 the longitudinal modes have their shift for that direction.", "Wavevectors q are in the reciprocal axes of the conventional cell.", "The remaining notes are on the crystal's structure and ground state.", "The gap in r²SCAN is typically 20 to 30% too narrow, by our tests."], "values": {"has_imaginary_modes": false, "highest_frequency_cm-1": 1284, "optical_frequencies_at_gamma_cm-1": [231, 264, 277, 284, 302, 326, 341, 362, 401, 408, 421, 429, 444, 470, 471, 508, 587, 600, 605, 634, 650, 652, 708, 717, 755, 787, 790, 852, 864, 943, 945, 964, 989, 991, 998, 1102, 1111, 1138, 1144], "highest_longitudinal_frequency_at_gamma_cm-1": 1284, "frequencies_at_zone_boundary_cm-1": {"q = (1, 0, 0)": [95, 150, 233, 237, 260, 265, 284, 320, 328, 351, 353, 363, 408, 425, 455, 462, 473, 502, 541, 565, 588, 618, 632, 671, 675, 700, 716, 749, 772, 794, 853, 870, 920, 962, 964, 981, 1013, 1082, 1090, 1122, 1163, 1178], "q = (1/2, 1/2, 0)": [153, 206, 218, 224, 235, 247, 267, 291, 305, 344, 354, 365, 391, 392, 449, 480, 516, 525, 565, 580, 599, 607, 616, 616, 634, 637, 773, 779, 808, 815, 857, 873, 953, 954, 967, 981, 1003, 1050, 1098, 1128, 1144, 1231], "q = (1, 0, 1/2)": [175, 175, 252, 252, 272, 272, 317, 317, 325, 325, 383, 383, 422, 422, 463, 463, 488, 488, 584, 584, 590, 590, 615, 615, 665, 665, 726, 726, 760, 760, 822, 822, 902, 902, 979, 979, 1100, 1100, 1159, 1159, 1195, 1195], "q = (1/2, 1/2, 1/2)": [180, 201, 215, 248, 264, 266, 276, 290, 304, 332, 376, 378, 431, 454, 473, 490, 492, 519, 524, 529, 608, 621, 649, 653, 657, 662, 697, 708, 757, 769, 813, 831, 879, 896, 961, 1035, 1078, 1097, 1160, 1169, 1179, 1214], "q = (0, 0, 1/2)": [187, 187, 232, 232, 255, 255, 308, 308, 352, 352, 361, 361, 384, 384, 448, 448, 506, 506, 571, 571, 598, 598, 615, 615, 660, 660, 728, 728, 775, 775, 831, 831, 900, 900, 978, 978, 1083, 1083, 1150, 1150, 1232, 1232]}, "dispersion_cm-1": {"(ζ, 0, 0)": {"ζ = 0": [0, 0, 0, 231, 264, 284, 302, 321, 341, 345, 362, 401, 408, 429, 437, 444, 471, 508, 525, 587, 600, 605, 634, 650, 652, 708, 717, 756, 787, 790, 852, 864, 943, 959, 964, 989, 995, 1102, 1111, 1138, 1144, 1178], "ζ = 1/2*": [62, 93, 169, 233, 269, 278, 281, 316, 321, 361, 368, 382, 421, 425, 429, 455, 474, 508, 524, 580, 598, 610, 633, 660, 662, 704, 716, 753, 779, 794, 853, 867, 933, 964, 971, 973, 1001, 1093, 1116, 1117, 1154, 1179], "ζ = 1": [95, 150, 233, 237, 260, 265, 284, 320, 328, 351, 353, 363, 408, 425, 455, 462, 473, 502, 541, 565, 588, 618, 632, 671, 675, 700, 716, 749, 772, 794, 853, 870, 920, 962, 964, 981, 1013, 1082, 1090, 1122, 1163, 1178]}, "(0, ζ, 0)": {"ζ = 0": [0, 0, 0, 231, 277, 284, 302, 324, 326, 341, 382, 401, 408, 421, 429, 444, 470, 471, 508, 587, 600, 605, 634, 650, 652, 717, 717, 755, 787, 852, 864, 894, 943, 945, 964, 991, 998, 1073, 1102, 1138, 1144, 1228], "ζ = 1/2*": [134, 203, 207, 227, 242, 272, 285, 289, 293, 329, 362, 365, 366, 414, 460, 470, 515, 522, 568, 581, 599, 602, 610, 623, 631, 643, 776, 776, 802, 828, 841, 886, 944, 958, 963, 989, 1000, 1050, 1112, 1125, 1142, 1226], "ζ = 1": [95, 150, 233, 237, 260, 265, 284, 320, 328, 351, 353, 363, 408, 425, 455, 462, 473, 502, 541, 565, 588, 618, 632, 671, 675, 700, 716, 749, 772, 794, 853, 870, 920, 962, 964, 981, 1013, 1082, 1090, 1122, 1163, 1178]}, "(0, 0, ζ)": {"ζ = 0": [0, 0, 0, 231, 264, 284, 295, 302, 341, 362, 368, 401, 408, 422, 429, 444, 470, 471, 508, 587, 600, 605, 634, 650, 657, 708, 717, 764, 787, 790, 852, 864, 943, 946, 964, 989, 992, 1102, 1111, 1138, 1144, 1284], "ζ = 1/4": [105, 133, 201, 227, 251, 270, 282, 323, 341, 356, 370, 370, 401, 425, 441, 446, 459, 501, 514, 576, 586, 611, 620, 635, 677, 703, 721, 760, 777, 784, 838, 843, 901, 916, 982, 987, 1028, 1107, 1137, 1145, 1169, 1271], "ζ = 1/2": [187, 187, 232, 232, 255, 255, 308, 308, 352, 352, 361, 361, 384, 384, 448, 448, 506, 506, 571, 571, 598, 598, 615, 615, 660, 660, 728, 728, 775, 775, 831, 831, 900, 900, 978, 978, 1083, 1083, 1150, 1150, 1232, 1232]}}, "density_of_states": {"bin_width_cm-1": 100, "percent_of_modes": [0, 4, 12, 13, 11, 9, 12, 9, 7, 7, 5, 8, 2]}, "mean_frequency_cm-1": 625, "mean_frequency_by_element_cm-1": {"Mg": 315, "B": 846, "O": 592}, "debye_temperature_of_the_mean_frequency_K": 1199, "widest_gap_cm-1": 0, "zero_point_energy_meV_per_atom": 116.3, "vibrational_free_energy_meV_per_atom": {"50 K": 116, "100 K": 116, "200 K": 113, "298 K": 106, "600 K": 58, "1000 K": -53}, "vibrational_entropy_J_per_K_mol_atoms": {"50 K": 0.1, "100 K": 1.1, "200 K": 4.8, "298 K": 9.1, "600 K": 20.9, "1000 K": 32.1}, "isochoric_heat_capacity_J_per_K_mol_atoms": {"50 K": 0.5, "100 K": 2.7, "200 K": 8.5, "298 K": 13.1, "600 K": 20.3, "1000 K": 23.0}, "isochoric_specific_heat_at_298_K_J_per_g_K": 0.837, "mean_on_site_force_constant_N_per_m": {"Mg": 164, "B": 513, "O": 392}, "rms_displacement_along_one_axis_at_298_K_Å": {"Mg": 0.072, "B": 0.061, "O": 0.062}, "rms_displacement_along_one_axis_at_0_K_Å": {"Mg": 0.05, "B": 0.049, "O": 0.048}, "rms_displacement_by_axis_at_298_K_Å": {"Mg": {"a": 0.069, "b": 0.076, "c": 0.066}, "B": {"a": 0.063, "b": 0.063, "c": 0.057}, "O": {"a": 0.064, "b": 0.064, "c": 0.059}}}, "structure": {"cell": {"a": 9.274, "b": 5.597, "c": 4.439, "beta": 108.08}, "sites": [["Mg", "4e", 0, 0.1691, 0.25], ["B", "8f", 0.188, 0.392, 0.879], ["O", "8f", 0.1394, 0.4131, 0.538], ["O", "8f", 0.143, 0.151, 0.9774]], "relaxed_in": "r²SCAN", "starting_structure": "a calculated one from the Open Quantum Materials Database"}, "ground_state": {"method": "r²SCAN", "program": "dft", "energy_above_hull_meV_per_atom": 34, "magnetic_order": "none"}, "notes_on_the_results": {"notes": ["The zone's boundary is listed only where a wave doubles the cell. The softest mode there has 62% of its kinetic energy on O, 19% on B and 19% on Mg, and moves the atoms mostly along b.", "The spectrum has no gap wider than 6 cm⁻¹."]}, "run_times": {"this_property": ["r²SCAN single point, 61 runs: from 7 s (14 atoms, 128 k-points) to 84 s (56 atoms, 32 k-points) on 4 vCPUs, summing to 27 min.", "r²SCAN single point, 79 runs: from 6 s (28 atoms, 64 k-points) to 32 s (56 atoms, 32 k-points) on 16 vCPUs, summing to 17 min.", "r²SCAN single point (56 atoms, 32 k-points): 3 s on one H100 GPU.", "r²SCAN DFPT permittivity and Born charges with their ground state (14 atoms, 80 k-points, further k-points of its own for the field's response): 8 s on 4 vCPUs (Intel Xeon 6975P-C).", "phonopy, phonon spectrum and thermal properties from given force constants (14 atoms): 5 s on 4 vCPUs (AMD EPYC).", "phonopy, phonon density of states from given force constants (14 atoms): 4 s on 4 vCPUs (AMD EPYC).", "phonopy, phonon dispersion from given force constants (14 atoms): 2 s on 4 vCPUs (AMD EPYC).", "Together these used 6.4 vCPU-hours and 3 s of an H100."]}}